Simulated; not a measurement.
{"material": "perovskite BaTiO₃ with 1 Sr for Ba and 1 Hf for Ti in 8 formula units, with its cations in a quasi-random order, stress-free", "wanted": "its permittivity, soft modes and gap, as a capacitor's dielectric", "series": ["perovskite BaTiO₃ with 1 Sr for Ba and 1 M for Ti in 8 formula units, with its cations in a quasi-random order, stress-free: M changes", "perovskite BaTiO₃ with 1 Sr for Ba in 8 formula units, made neutral, with its cations in a quasi-random order, stress-free: what makes it neutral changes", "perovskite BaTiO₃ with n times 1 Sr for Ba and 1 Hf for Ti, with its cations in a quasi-random order, stress-free: the share changes", "perovskite BaTiO₃ with 1 M for Ba and 1 Hf for Ti in 8 formula units, with its cations in a quasi-random order, stress-free: M changes", "perovskite ATiO₃ with 1 Sr for A and 1 Hf for Ti in 8 formula units, with its cations in a quasi-random order, stress-free: A changes"], "method": "Plane-wave PAW DFT in VASP 6.6.1 (a patched build, r10), at 0 K and without spin, in a neutral periodic cell, Ba₇SrTi₇HfO₂₄. It has a cutoff of 600 eV, mostly the GW potentials, a correction for Pulay stress, and 8 k-points, moved a quarter of a step off Γ. Its cations' order is the one in that cell whose pair correlations are nearest to a random alloy's. The learned potential PET-MAD searched for distortions from 34 shaken starts, and PBEsol relaxed its lowest 3 minima and went on from the lowest. Each functional relaxed the atoms and the lattice itself, and went on downhill wherever a vibration at Γ was unstable, alone or with a strain, whose stiffness was taken from the learned potential. So only distortions with this cell's period were tried. PBEsol then relaxed the cell again from the forms into which a field of 1 MV/cm, in any functional, had switched it while storing under a quarter of its work. The forms that the field gave in the LDA were also relaxed in their own functional. The other functionals relaxed PBEsol's lowest too, and each kept its own lowest. Force constants are by central differences: along all 117 directions in PBEsol, and along the soft and polar ones (11 in r²SCAN+rVV10 and 13 in the LDA) in the others, with PBEsol's between the rest. Optical permittivities and Born charges are by perturbation theory, which VASP doesn't have for meta-GGAs. So each permittivity that is labelled r²SCAN+rVV10 has that functional's structure and forces, but PBEsol's optical part and Born charges on that structure. For fields of 1 MV/cm, the atoms are relaxed at fixed strain under the field's forces on their zero-field Born charges, with the symmetry that the field leaves. Gaps are on a finer mesh through Γ. A hybrid's is for the r²SCAN+rVV10 structure, as PBEsol's gap there plus the hybrid's change from it on a coarse mesh. The dielectric-dependent hybrid is PBE0 with its share of exact exchange set to 1 over PBEsol's mean optical permittivity there.", "definitions": "Permittivities are relative and at fixed strain, for one domain with classical ions at 0 K, and have no part from moving walls, hopping defects or carriers. a, b and c are the conventional axes of the ideal perovskite structure, as this cell deforms them. Where it shears them, values along a, b and c are along the three perpendicular directions that lie nearest to them. A mean is a third of the trace. A numerical range is for every force constant being 0.1 eV/Å² stiffer or softer, and a permittivity is given as over a value where a direction that carries a dipole is too flat to resolve. The permittivity between two fields is the change in electric displacement over the change in field, each applied to the relaxed cell. An axis's soft mode is the lowest transverse vibration that gives at least a tenth of the ions' permittivity along it, or else the one that gives most. Where several give about a tenth, a slight change in the forces can change which that is. A negative frequency is an imaginary one. A polar distortion is one that allows a polarisation which the ions on their ideal sites wouldn't, and may be only a dopant's off-centring. Shifts are from the nearest ideal sites, less the anions' mean shift. Their polarisation has no part from the electrons, and includes that of the atoms that move around a dopant or vacancy, which isn't ferroelectricity. Space groups hold within 0.012 Å, and coordinations are Hoppe's effective ones. A cell's framework is the bonds of the cations on Ti's sites, up to 1.3 times each one's mean length. The cell counts as its phase while it keeps most of the ideal framework's bonds, gains few others, and keeps roughly its shape, so it may be tilted, distorted, or rebuilt around a dopant.", "known_errors": ["Against measurements, where the first method is judged by marks that were set beforehand. In these checks alone, a cell with any polar distortion counts as having a 1/ε of 0, since none of the measured crystals is ferroelectric.", "1/ε of titanates and KTaO₃ at room temperature, in r²SCAN+rVV10, PBEsol and the LDA: 5 values are off by a mean 46%, 61% and 32%, or with signs −43%, −61% and −12% (mark 20%). That misses. Scored again afterwards, with each polar cell's own permittivity: 5 values are off by a mean 36%, 42% and 32%, or with signs −33%, −41% and −12%.", "1/ε of rutile, titanates and BaZrO₃ under 50 K, in r²SCAN+rVV10, PBEsol and the LDA: 6 values are off by a mean 32%, 49% and 31%, or with signs −27%, −49% and −2.7% (mark 20%). That misses.", "1/ε between undoped oxides or their axes, in r²SCAN+rVV10, PBEsol and the LDA: 20 changes are off by 23%, 24% and 26% of their mean size (mark 50%); the sign is right in 20, 20 and 20 of 20 (mark 80%). That passes. Scored again afterwards, with each polar cell's own permittivity: 20 changes are off by 24%, 26% and 26% of their mean size; the sign is right in 20, 19 and 20 of 20.", "1/ε with doping or alloying, in rutile, perovskites and MgO, where Al in rutile has only a sign, in r²SCAN+rVV10, PBEsol and the LDA: 7 changes are off by 132%, 122% and 136% of their mean size (mark 50%); the sign is right in 8, 5 and 7 of 10 (mark 80%). That misses. Scored again afterwards, with each polar cell's own permittivity: 7 changes are off by 62%, 72% and 63% of their mean size; the sign is right in 8, 6 and 7 of 10.", "Whether a crystal, alloy or strained film is ferroelectric when cold, in r²SCAN+rVV10, PBEsol and the LDA: it's right in 17, 15 and 17 of 19 (mark 80%). That passes.", "SrTiO₃'s permittivity between ±1 MV/cm at room temperature, from a fit that is probably extrapolated, and which of two directions in rutile a field lowers more, in r²SCAN+rVV10, PBEsol and the LDA: 1 value is off by 39%, 54% and 17%, or with signs 39%, 54% and 17% (mark 30%); the sign is right in 1, 1 and 1 of 1 (mark 100%). That misses.", "Undoped oxides' soft modes at room temperature, in r²SCAN+rVV10, PBEsol and the LDA: 11 values are off by a mean 17%, 27% and 15%, or with signs −14%, −27% and −9% (mark 15%). That misses.", "Undoped oxides' lattice constants at room temperature, in r²SCAN+rVV10, PBEsol and the LDA: 12 values are off by a mean 0.2%, 0.3% and 1.2%, or with signs −0.2%, −0.3% and −1.2% (mark 0.5%). That passes.", "Undoped oxides' optical permittivity, which for the first method is PBEsol's on its structure, in r²SCAN+rVV10, PBEsol and the LDA: 7 values are off by a mean 15%, 16% and 15%, or with signs 15%, 16% and 15% (mark 10%). That misses.", "Undoped oxides' gaps, mostly optical ones, in HSE06, the dielectric-dependent hybrid, r²SCAN+rVV10, PBEsol and the LDA: 18 values are off by a mean 8%, 6%, 29%, 42% and 40%, or with signs −2.6%, 3.0%, −29%, −42% and −40% (mark 10%); 11 changes are off by 38%, 20%, 38%, 48% and 43% of their mean size (mark 50%); the sign is right in 10, 11, 10, 9 and 10 of 11 (mark 80%). That passes.", "A ferroelectric cell's permittivity is that of one frozen domain. So a dopant or strain that makes it more polar can lower it here, and yet raise it at room temperature, by bringing the Curie point nearer. No such permittivity has a check against measurements.", "A finer k-mesh moved a soft mode's force constant by up to 0.1 eV/Å² in rutile, anatase and SrTiO₃, which is about 3% of a permittivity of 100, and 30% of one of 1,000. Equivalent axes can differ by as much. Four cases were repeated whole on finer meshes, which moved their gaps by under 1%.", "In the first 63 repeats in Quantum ESPRESSO, with other potentials, PBEsol's 1/ε differed by a median 3%. Soft crystals differed more: KTaO₃'s permittivity was about 330 here and 2,500 there, and BaO's 109 and 75.", "A doped cell is one arrangement, and not an average over them. So the arrangement, and the cell's shape, can decide the sign of a change, and of a trend with the share.", "The learned potential slightly favours polar forms. Of the first 135 cells that were searched again from another seed, two ended lower, by 1 and 4 meV per formula unit. "], "doubts": ["Some of these results are doubtful; see the notes after them."], "static_permittivity_along_a_b_c": {"r²SCAN+rVV10": [43.7, 43.7, 43.7], "PBEsol": [48.2, 48.2, 48.2], "LDA": [62.3, 62.3, 62.3]}, "mean_static_permittivity": {"r²SCAN+rVV10": 43.7, "PBEsol": 48.2, "LDA": 62.3}, "principal_static_permittivities": {"r²SCAN+rVV10": [31.3, 50.0, 50.0], "PBEsol": [34.7, 55.0, 55.0], "LDA": [44.2, 71.4, 71.4]}, "optical_permittivity_along_a_b_c": {"PBEsol on the r²SCAN+rVV10 structure": [5.71, 5.71, 5.71], "PBEsol": [5.73, 5.73, 5.73], "LDA": [5.91, 5.91, 5.91]}, "along c (the most polarisable axis in PBEsol)": {"static_permittivity's_numerical_range": {"r²SCAN+rVV10": [42.9, 44.6], "PBEsol": [47.2, 49.3], "LDA": [60.7, 64.1]}, "permittivity_between_fields_of_±1_MV_per_cm": {"r²SCAN+rVV10": 45.9, "PBEsol": 51.6, "LDA": 234}, "polarisation_gained_in_each_field_uC_per_cm2": {"r²SCAN+rVV10": [3.46, 4.49], "PBEsol": [3.78, 5.18], "LDA": [4.52, 36.66]}, "energy_stored_in_each_field_J_per_cm3": {"r²SCAN+rVV10": [1.68, 2.38], "PBEsol": [1.82, 2.82], "LDA": [2.14, 6.39]}}, "soft_mode_along_a_b_c_per_cm": {"r²SCAN+rVV10": [170, 170, 170], "PBEsol": [158, 158, 158], "LDA": [162, 162, 162]}, "its_share_of_the_ions'_permittivity": {"r²SCAN+rVV10": [0.16, 0.16, 0.16], "PBEsol": [0.22, 0.22, 0.22], "LDA": [0.27, 0.27, 0.27]}, "the_cell's_lowest_and_highest_optical_vibration_per_cm": {"PBEsol": [92, 803]}, "gap_eV": {"r²SCAN+rVV10": 2.83, "PBEsol": 2.42, "LDA": 2.26, "HSE06": 3.96, "dielectric-dependent hybrid": 4.02}, "dielectric-dependent_hybrid's_share_of_exact_exchange": 0.175, "space_group": {"r²SCAN+rVV10": "R3m, whose arrangement is itself polar", "PBEsol": "R3m, whose arrangement is itself polar", "LDA": "R3m, whose arrangement is itself polar"}, "a_b_c_A": {"r²SCAN+rVV10": [4.016, 4.016, 4.016], "PBEsol": [4.004, 4.004, 4.004], "LDA": [3.964, 3.964, 3.964]}, "angles_deg": {"r²SCAN+rVV10": [89.8, 90.2, 90.2], "PBEsol": [89.8, 90.2, 90.2], "LDA": [89.9, 90.1, 90.1]}, "volume_per_formula_unit_A3": {"r²SCAN+rVV10": 64.78, "PBEsol": 64.2, "LDA": 62.3}, "mean_polar_shift_of_Ti_along_a_b_c_A": {"r²SCAN+rVV10": [-0.1, 0.1, 0.1], "PBEsol": [-0.1, 0.1, 0.1], "LDA": [-0.081, 0.081, 0.081]}, "polarisation_of_the_ions'_shifts_by_formal_charges_uC_per_cm2": {"r²SCAN+rVV10": 20.4, "PBEsol": 20.9, "LDA": 17.5}, "mean_angle_at_the_anions_that_join_octahedra_deg": {"r²SCAN+rVV10": 173.1, "PBEsol": 173.0, "LDA": 174.1}, "what_explains_them_in_r²SCAN+rVV10": {"by_element": {"Ba": {"mean_bond_A": 2.842, "shortest_bond_A": 2.752, "coordination": 11.9, "largest_shift_A": 0.1, "mean_PBEsol_born_charge_along_a_b_c_e": [2.79, 2.79, 2.79]}, "Sr": {"mean_bond_A": 2.791, "shortest_bond_A": 2.676, "coordination": 11.5, "largest_shift_A": 0.17, "mean_PBEsol_born_charge_along_a_b_c_e": [2.59, 2.59, 2.59]}, "Ti": {"mean_bond_A": 1.946, "shortest_bond_A": 1.863, "coordination": 5.1, "largest_shift_A": 0.19, "mean_PBEsol_born_charge_along_a_b_c_e": [6.08, 6.08, 6.08]}, "Hf": {"mean_bond_A": 2.072, "shortest_bond_A": 2.056, "coordination": 6.0, "largest_shift_A": 0.06, "mean_PBEsol_born_charge_along_a_b_c_e": [6.6, 6.6, 6.6]}, "O": {"largest_shift_A": 0.08, "mean_PBEsol_born_charge_along_a_b_c_e": [-2.97, -2.97, -2.97]}}, "framework's_bonds": {"ideal": 48, "lost": 0, "new": 0}, "valence_edge": {"over_the_mean_potential_at_the_oxygen_cores_eV": 122.02, "elements'_shares": {"O": 0.99}}, "conduction_edge": {"over_the_mean_potential_at_the_oxygen_cores_eV": 124.85, "elements'_shares": {"Ti": 0.87, "O": 0.1}}}, "changes": {"from": "perovskite BaTiO₃, stress-free", "1000 over the mean static permittivity": {"r²SCAN+rVV10": 2.4, "PBEsol": 2.8, "LDA": 4.8, "methods_agree_on_the_sign": "yes"}, "the permittivity between fields of ±1 MV/cm along the most polarisable axis": {"r²SCAN+rVV10": -7.5, "PBEsol": -14.8, "LDA": -25.0, "methods_agree_on_the_sign": "yes"}, "the gap, in eV": {"r²SCAN+rVV10": 0.08, "PBEsol": 0.1, "LDA": 0.13, "HSE06": 0.09, "dielectric-dependent hybrid": 0.14, "methods_agree_on_the_sign": "yes"}}, "r²SCAN+rVV10_structure": {"cell_A": [[8.032, -0.011, -0.011], [-0.011, 8.032, 0.011], [-0.011, 0.011, 8.032]], "fractional_positions": {"Ba": "0.9955 0.0045 0.0011; 0.9947 0.5008 0.0008; 0.9955 0.5011 0.5045; 0.4992 0.0053 0.0008; 0.4989 0.0045 0.5045; 0.4996 0.5004 0.0004; 0.4992 0.5008 0.5053", "Sr": "0.9916 0.0084 0.5084", "Ti": "0.2368 0.2486 0.2632; 0.2394 0.2591 0.7591; 0.2368 0.7632 0.7486; 0.7409 0.2591 0.2606; 0.7425 0.2575 0.7575; 0.7514 0.7632 0.2632; 0.7409 0.7606 0.7591", "Hf": "0.2495 0.7505 0.2505", "O": "0.2509 0.2471 0.9911; 0.0051 0.2451 0.2507; 0.2514 0.0064 0.2486; 0.2493 0.2451 0.4949; 0.0051 0.2434 0.7434; 0.2493 0.9949 0.7451; 0.2521 0.7479 0.9902; 0.9936 0.7486 0.2486; 0.2521 0.4902 0.2479; 0.2514 0.7486 0.5064; 0.0051 0.7507 0.7451; 0.2509 0.4911 0.7471; 0.7536 0.2464 0.9922; 0.5089 0.2471 0.2491; 0.7549 0.9949 0.2507; 0.7566 0.2434 0.4949; 0.5078 0.2464 0.7464; 0.7566 0.9949 0.7434; 0.7529 0.7491 0.9911; 0.5098 0.7479 0.2479; 0.7529 0.4911 0.2491; 0.7549 0.7507 0.4949; 0.5089 0.7491 0.7471; 0.7536 0.4922 0.7464"}}, "notes_on_the_results": {"doubts": ["In the LDA a field of 1 MV/cm seems to switch the cell to another polarisation or form, which may even lie slightly lower, so the permittivity between the fields includes that jump, and may not be reversible.", "In r²SCAN+rVV10, PBEsol and the LDA the cell is polar, so its permittivity may be a frozen ferroelectric's, and far from that at room temperature."]}, "run_times": ["a search with the learned potential PET-MAD, 3 runs (20 to 40 atoms): 61 to 231 s each on 16 vCPUs (AMD EPYC).", "PBEsol relaxation in VASP, 5 runs (40 atoms): 373 to 1,327 s each on 32 vCPUs (AMD EPYC, Intel Xeon).", "PBEsol forces on displaced atoms in VASP, 11 runs (40 atoms): 1,145 to 2,390 s each on 32 vCPUs (AMD EPYC, Intel Xeon).", "r²SCAN+rVV10 relaxation in VASP, 2 runs (40 atoms): 1,334 to 1,595 s each on 32 vCPUs (AMD EPYC).", "PBEsol permittivity and Born charges by perturbation theory in VASP, 4 runs (40 atoms): 1,992 to 3,232 s each on 32 vCPUs (AMD EPYC, Intel Xeon).", "r²SCAN+rVV10 forces on displaced atoms in VASP, 5 runs (40 atoms): 1,267 to 1,617 s each on 32 vCPUs (AMD EPYC, Intel Xeon).", "r²SCAN+rVV10 relaxation under constant forces in VASP, 6 runs (40 atoms): 690 to 2,125 s each on 32 vCPUs (AMD EPYC, Intel Xeon).", "PBEsol relaxation under constant forces in VASP, 4 runs (40 atoms): 374 to 892 s each on 32 vCPUs (AMD EPYC, Intel Xeon).", "LDA relaxation in VASP, 3 runs (40 atoms): 487 to 993 s each on 32 vCPUs (AMD EPYC, Intel Xeon).", "LDA forces on displaced atoms in VASP, 4 runs (40 atoms): 210 to 1,925 s each on 32 vCPUs (AMD EPYC, Intel Xeon).", "LDA permittivity and Born charges by perturbation theory in VASP, 2 runs (40 atoms): 1,636 to 2,472 s each on 32 vCPUs (AMD EPYC, Intel Xeon).", "LDA relaxation under constant forces in VASP, 6 runs (40 atoms): 495 to 1,261 s each on 32 vCPUs (AMD EPYC).", "r²SCAN+rVV10 levels on a fine mesh in VASP (40 atoms): 1,234 s on 32 vCPUs (AMD EPYC).", "PBEsol levels on a fine mesh in VASP, 2 runs (40 atoms): 512 to 1,512 s each on 32 vCPUs (AMD EPYC, Intel Xeon).", "LDA levels on a fine mesh in VASP (40 atoms): 758 s on 32 vCPUs (AMD EPYC).", "HSE06 single point in VASP, 3 runs (20 to 40 atoms): 410 to 1,507 s each on 32 vCPUs (AMD EPYC).", "dielectric-dependent hybrid single point in VASP (40 atoms): 1,754 s on 32 vCPUs (AMD EPYC).", "PBEsol relaxation in VASP, 6 runs (20 atoms): 121 to 265 s each on 16 vCPUs (AMD EPYC, Intel Xeon).", "PBEsol forces on displaced atoms in VASP, 4 runs (20 atoms): 451 to 845 s each on 16 vCPUs (AMD EPYC, Intel Xeon).", "r²SCAN+rVV10 relaxation in VASP, 2 runs (20 atoms): 628 to 967 s each on 16 vCPUs (AMD EPYC).", "PBEsol permittivity and Born charges by perturbation theory in VASP, 2 runs (20 atoms): 544 to 1,120 s each on 16 vCPUs (AMD EPYC, Intel Xeon).", "r²SCAN+rVV10 forces on displaced atoms in VASP, 4 runs (20 atoms): 690 to 859 s each on 16 vCPUs (AMD EPYC).", "LDA relaxation in VASP, 2 runs (20 atoms): 174 to 301 s each on 16 vCPUs (AMD EPYC, Intel Xeon).", "LDA forces on displaced atoms in VASP, 4 runs (20 atoms): 120 to 584 s each on 16 vCPUs (AMD EPYC).", "PBEsol levels on a fine mesh in VASP, 2 runs (20 atoms): 229 to 291 s each on 16 vCPUs (AMD EPYC)."]}